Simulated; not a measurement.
{"formula": "RbScSe4", "space_group": "P4/nbm", "property": "refractive index and optical absorption", "method": {"name": "r²SCAN+rVV10 by independent particles, moved to HSE06's gap, without excitons, local fields, phonons or spin–orbit coupling", "program": "dft", "known_error": "In our tests on 54 crystals with direct gaps over 1.2 eV, it missed the refractive index measured below the gap by 3% on average, while Abbe numbers were about a quarter too high, and absorption near the edge was often only half the measured."}, "notes": ["Local fields, which are strong in a molecule or a molecular ion, would lower the index most along its bonds, and can halve the birefringence."], "caution": "Some of these results are doubtful; see the notes after them.", "structure": {"origin_choice": 2, "cell": {"a": 6.079, "c": 8.384}, "sites": [["Rb", "2a", 0.25, 0.25, 0], ["Sc", "2b", 0.25, 0.25, 0.5], ["Se", "8m", 0.1102, 0.8898, 0.3083]], "relaxed_in": "r²SCAN+rVV10", "starting_structure": "a calculated one, made by putting other elements into a structure from the Materials Project or the Crystallography Open Database and relaxing it with the learned potential PET-OMat"}, "values": {"refractive_index_at_long_wavelengths": 2.77, "electronic_permittivity": 7.65, "refractive_index_at_589_nm": 3.21, "refractive_index_at_589_nm_by_polarisation": {"across c": 3.53, "along c": 2.46}, "birefringence_at_long_wavelengths": 0.686, "birefringence_at_589_nm": 1.066, "abbe_number": null, "onset_of_direct_absorption_at_1_per_μm_eV": 2.3, "onset_above_band_gap_eV": 1.38, "onset_of_direct_absorption_at_10_per_μm_eV": 2.39, "direct_absorption_at_589_nm_per_μm": 0.012, "efficiency_of_an_ideal_solar_cell_0.5_μm_thick_by_direct_absorption_percent": 4.9}, "ground_state": {"method": "r²SCAN+rVV10", "program": "dft", "energy_above_hull_meV_per_atom": 19, "magnetic_order": "none"}, "notes_on_the_results": {"notes": ["Every transition is moved up by 0.55 eV, which makes the least direct gap 1.60 eV, as in HSE06. The band gap in HSE06 is 0.92 eV, and without phonons nothing is absorbed between the two.", "The transition across r²SCAN+rVV10's least direct gap, at Γ, is forbidden or nearly so: its Kane energy 2|p|²/m is under 0.01 eV. The first transition at that point whose mean Kane energy is 1 eV or more lies 0.81 eV higher.", "Direct absorption that is under 1 per μm, but can still matter in a thick piece, begins at the least direct gap of 1.60 eV.", "Some polarisation reaches 1 per μm at 2.30 eV, and at 2.45 eV all of them do, a spread of 0.15 eV. By axis, it is first reached at 2.30 eV across c and 2.45 eV along c.", "Up to 9 eV, the mean ε₂, smoothed by 0.1 eV, has peaks of 5.8 at 3.1 eV and 14 at 4.1 eV.", "Light of 589 nm lies above the direct gap, so the index there is the real part of a complex one, which we haven't tested and which can change fast with the wavelength. The mean index rises by 0.3727 from 656 to 486 nm, for an Abbe number of 6.0, which doesn't count, since the crystal absorbs at or near those wavelengths.", "Sunlight (AM1.5G) offers 52.1 mA/cm² above the band gap of 0.92 eV, of which a film 500 nm thick on a mirror, with no reflection at its front, absorbs 9.2 by direct transitions. With only the radiative loss of a perfect absorber with that gap, a film's efficiency would be 4.9%. With so indirect a gap a real film also absorbs with a phonon's help, as silicon does, and could be far more efficient.", "The onsets share the error of HSE06's gap. In our tests on 27 semiconductors to which it gave under 1 eV, HSE06 missed the measured gap by 0.2 eV on average.", "The remaining notes are on the crystal's structure and ground state.", "In r²SCAN+rVV10, a gap as narrow as this crystal's is often half the real one, or less."]}, "run_times": {"this_property": ["HSE06 single point with band energies (12 atoms, 64 k-points, bands at 1 k-point): 15 s on 16 vCPUs (AMD EPYC).", "r²SCAN+rVV10 single point with independent-particle optics (12 atoms, 96 k-points, 48-point k-mesh for the optics, 151 bands, k·p interpolation between the k-points): 36 s on 4 vCPUs (AMD EPYC).", "r²SCAN+rVV10 single point with independent-particle optics (12 atoms, 96 k-points, 1 k-point for the optics, 29 empty bands): 32 s on 4 vCPUs (Intel Xeon).", "Together these used 8.5 vCPU-minutes."]}}